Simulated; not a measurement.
{"formula": "Cs2TeI6", "space_group": "Fm-3m", "property": "relaxed structure and ground state", "method": {"name": "r²SCAN+rVV10", "program": "dft", "spin_orbit_shift_from": {"band gap": "r²SCAN+rVV10+SOC", "formation energy": "r²SCAN+rVV10+SOC"}, "in_general": "The crystal is relaxed with density functional theory in a plane-wave PAW code, using r²SCAN+rVV10, with spin. That is r²SCAN, a meta-GGA functional, with the nonlocal rVV10 term for dispersion forces. DFT starts from a learned potential's guess (PET-MAD or PET-OMat) where that lies near the starting structure, and from the starting structure too where the guess goes far. A few collinear magnetic orders are tried wherever a moment survives, and the relaxation keeps the starting symmetry unless such an order lowers it. All this is at 0 K, for perfectly ordered crystals, without zero-point energy, spin–orbit coupling or a Hubbard U."}, "values": {"volume_Å3_per_atom": 44.3, "density_g_per_cm3": 4.81, "formation_energy_eV_per_atom": -0.954, "cohesive_energy_eV_per_atom": 2.37, "band_gap_eV": 1.46, "least_direct_gap_eV": 1.8, "formation_energy_with_spin_orbit_eV_per_atom": -0.941, "band_gap_with_spin_orbit_eV": 1.23, "magnetic_order": "none"}, "structure": {"cell": {"a": 11.683}, "sites": [["Cs", "8c", 0.25, 0.25, 0.25], ["Te", "4a", 0, 0, 0], ["I", "24e", 0.252, 0, 0]], "relaxed_in": "r²SCAN+rVV10", "starting_structure": "a calculated one from the Materials Project", "before_relaxation": {"space_group": "Fm-3m", "cell": {"a": 11.865}, "sites": [["Cs", "8c", 0.25, 0.25, 0.25], ["Te", "4a", 0, 0, 0], ["I", "24e", 0.2493, 0, 0]]}}, "measured": ["Measured at an unlisted temperature: a = 11.700 Å (Manojlovic, Bulletin of the Institute of Nuclear Sciences Boris Kidrich 6, 149, 1956; COD 1534979). The relaxed volume is 0.4% smaller. Only the cell is compared, since that entry's coordinates are uncertain."], "notes_on_the_results": {"notes": ["Relaxed Cs₂TeI₆: space group Fm-3m, 9 atoms in the primitive cell, 44.30 Å³ per atom, 4.81 g/cm³", "Neighbours: Cs has 12 I at 4.13 Å [CsI₁₂ cuboctahedron]. Te has 6 I at 2.94 Å [TeI₆ octahedron]. I has 1 Te at 2.94 Å and 4 Cs at 4.13 Å.", "Formation energy: −0.954 eV per atom, from bcc Cs (space group Im-3m), trigonal Te (space group P3_121) and solid I₂ (space group Cmce).", "Magnetism: no moments survive from a start with parallel spins.", "Band gap (r²SCAN+rVV10): 1.46 eV, indirect, from Γ to L. The least direct gap is 1.80 eV, at L.", "Band gap in r²SCAN+rVV10, with spin–orbit coupling: 1.23 eV, against 1.46 eV without it. With it the least direct gap is 1.52 eV.", "In r²SCAN+rVV10 the coupling raises the formation energy by 0.013 eV per atom, to −0.941."]}, "run_times": {"this_calculation": ["r²SCAN+rVV10 single point, 2 runs (9 atoms): 6 s (16 k-points) and 8 s (3×3×3 k-mesh, spin-polarised) on 4 vCPUs (Intel Xeon).", "r²SCAN+rVV10 relaxation (9 atoms, 3×3×3 k-mesh, 6 steps): 32 s on 4 vCPUs (Intel Xeon).", "r²SCAN+rVV10 relaxation (9 atoms, 5×5×5 k-mesh, 2 steps): 7 s on 16 vCPUs (Intel Xeon).", "r²SCAN+rVV10 single point with band energies, 3 runs (9 atoms, 3×3×3 k-mesh): from 9 s (bands at 15 k-points) to 27 s (bands at 22 k-points) on 4 vCPUs (Intel Xeon), summing to 59 s.", "r²SCAN+rVV10+SOC single point with band energies, 2 runs (9 atoms, 16 k-points): 9 s (bands at 9 k-points) and 10 s (with a search for the band edges over many further k-points) on 16 vCPUs.", "Together these used 14 vCPU-minutes."]}}